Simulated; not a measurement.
{"formula": "Sr2U2O7", "space_group": "Imma", "property": "band gap", "method": {"name": "HSE06, without phonons or spin–orbit coupling", "program": "dft", "known_error": "We have no test on such magnets, and in our tests on four magnetic dioxides of actinides HSE06 missed the measured gap by 0.3 eV on average."}, "notes": ["Spin–orbit coupling, which is left out, splits a partly filled f shell, and may change this gap markedly.", "Coordinates of k are in the reciprocal axes of the conventional cell.", "The remaining notes are on the crystal's structure and ground state.", "The ground state's moments on uranium are the spins alone, without the orbital moments that spin–orbit coupling brings. The real moments on uranium, and their order, may be quite different, or they may vanish.", "r²SCAN+U can choose the wrong magnetic order, or give one to a crystal that really has none."], "caution": "The crystal's structure or ground state is in some doubt; see the notes after the results.", "values": {"band_gap_eV": 3.55, "gap_type": "direct", "valence_top_at": "zone-boundary point k = (0, 0.5, 0.5)", "conduction_bottom_at": "zone-boundary point k = (0, 0.5, 0.5)", "least_direct_gap_eV": 3.55, "band_gap_with_spin_orbit_eV": null, "sizes_of_the_largest_moments_within_atomic_spheres_μB": {"U": 0.87}}, "structure": {"cell": {"a": 8.036, "b": 11.119, "c": 7.95}, "sites": [["Sr", "4a", 0, 0, 0], ["Sr", "4c", 0.25, 0.25, 0.25], ["U", "4b", 0, 0, 0.5], ["U", "4d", 0.25, 0.25, 0.75], ["O", "4e", 0, 0.25, 0.8367], ["O", "8h", 0, 0.0954, 0.2737], ["O", "16j", 0.2125, 0.1187, 0.5573]], "relaxed_in": "r²SCAN+U (U = 1 eV on uranium)", "starting_structure": "a guess, made by putting other elements into another crystal's structure, and relaxing or resizing it with learned potentials"}, "ground_state": {"method": "r²SCAN+U", "program": "dft", "energy_above_hull_meV_per_atom": 3, "band_gap_eV": 2.23, "band_gap_with_spin_orbit_eV": 1.9, "magnetic_order": "antiferromagnetic", "kind_of_order_is_decided_in_this_method": false}, "notes_on_the_results": {"notes": ["The valence bands are as high at Γ, to within 0.01 eV.", "HSE06 with spin–orbit coupling isn't set up here for magnets. The change that the coupling makes in r²SCAN+U would leave a gap of 3.22 eV, but what it does to this partly filled shell there needn't hold in HSE06.", "The remaining notes are on the crystal's structure and ground state.", "Learned potentials relaxed some other structures of this formula and put them higher, and DFT didn't calculate them, so one may still be lower.", "The magnetic order is undecided, since the lowest states are too close to rank with confidence."]}, "run_times": {"this_property": ["HSE06 single point with band energies, 2 runs (22 atoms, 3×3×3 k-mesh, spin-polarised): 11 min (bands at 6 k-points) and 14 min (bands at 9 k-points) on 16 vCPUs (Intel Xeon).", "PBEsol+U single point, 2 runs (22 atoms, 2×2×2 k-mesh, spin-polarised): 47 to 63 s each on 4 vCPUs (Intel Xeon).", "PBEsol+U search for the lowest filling of the orbitals (22 atoms, 2×2×2 k-mesh, spin-polarised, light settings): 47 s on 4 vCPUs (Intel Xeon).", "Together these used 6.9 vCPU-hours."]}}